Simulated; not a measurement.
{"formula": "YPtSb", "space_group": "F-43m", "property": "the gap and the moments in a hybrid functional", "method": {"name": "a hybrid functional, starting from the crystal as relaxed in r²SCAN", "program": "dft", "settings": {"hybrid": "B3LYP"}, "run_in": "B3LYP", "as_run": ["The DFT code calculated the crystal as relaxed in r²SCAN, with no atom moved, in B3LYP, which has 20% exact exchange at every range, with parameters fitted to molecules."], "in_general": "Bands and any moments are made self-consistent in the hybrid from the ground state's magnetic order, with atoms held and without spin–orbit coupling. The less a crystal screens, the more exact exchange it needs. In our tests against 125 nonmagnetic solids' measured gaps, HSE06 was mostly nearer where PBE0 gave under 5 eV, which averaged 0.5 too wide. PBE0 was nearer above. Beyond 6.5 eV both fell short. The DFT code gives the levels and the moments, and our own scripts find the band edges among them."}, "notes": ["The DFT code calculated the crystal as relaxed in r²SCAN, with no atom moved, in B3LYP, which has 20% exact exchange at every range, with parameters fitted to molecules."], "structure": {"cell": {"a": 6.585}, "sites": [["Y", "4a", 0, 0, 0], ["Pt", "4c", 0.25, 0.25, 0.25], ["Sb", "4b", 0.5, 0.5, 0.5]], "relaxed_in": "r²SCAN", "starting_structure": "a measured one from the Crystallography Open Database"}, "values": {"band_gap_by_B3LYP_in_eV": 0.98}, "notes_on_the_results": {"notes": ["Band gap (B3LYP): 0.98 eV, direct, at Γ. r²SCAN's own gap is 0.46 eV, and direct."]}, "run_times": {"this_calculation": ["B3LYP single point (3 atoms, 6×6×6 k-mesh): 9 s on 16 vCPUs (AMD EPYC)."]}}